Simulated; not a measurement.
{"material": "amorphous SiO₂/largely crystalline HfO₂ with an oxide layer of 75% Gd and 25% Zr", "family": "dipole layers between amorphous silica and largely crystalline hafnia", "design": {"dopant": "Zr", "codopant": "Gd", "share": 75}, "added_cations_1e14_per_cm2": {"Gd": 5.44, "Zr": 1.81}, "method": "Learned potentials made this structure. NEP89 quenched the two films, and PET-MAD relaxed them, and then, with every mass set to 25 u, melted the middle of the stack at 5000 K, held it at 3200 K for 4.5 ps, cooled it to 1400 K in 9 ps and then to 100 K, and relaxed it. r²SCAN in VASP at 420 eV (PAW, Γ point, dipole correction) then relaxed it for up to 12 steps, towards 0.12 eV/Å. Atoms tagged 0 stayed where the potentials put them, and those tagged 2 moved as one body. A threshold shift is the vacuum step of a blank, which is the same stack with a layer of HfO₂, less this stack's. The learned potential is poor for open 4f shells, so it melted Y in place of Gd, and only the DFT relaxation tells the two apart. There Gd is trivalent, with its 4f electrons held in the core, so their levels are left out of the gap. Our DFT code has no PAW file of Eu, Gd or Yb with 4f in the core, so VASP calculated these cells. The undoped ones are our DFT code's.", "check_against_measurements": "This method missed its check: for six elements, differences between mean shifts were 0.32 V off, where 0.25 was allowed and predicting no change gives 0.44. That supports a large change's direction, and not its size. The other quantities are unchecked. Measured with Gd alone, in other stacks: about −0.35 V from a cap of unknown dose, though +0.11 V without the gate's silicon overlayer (Caraveo-Frescas et al., Applied Physics Letters, 2012). No measured shift was compared for Zr.", "limits": "There is no silicon channel, gate metal or fixed charge, and the layer was put at the interface by hand. The potentials have no explicit long-range electrostatics. PET-MAD's energies favour large dipoles more than r²SCAN's do, so it probably exaggerates differences between layers. The slab's free faces can set its gap. The melt's height is fixed by an assumed volume for each oxide, which the added thickness mostly repeats.", "note": "This is one small glass. Its step scatters from glass to glass by 0.6 to 1.2 V, depending on the layer, so only the mean of many is a prediction. A state's shares are of its weight inside VASP's PAW spheres, and another division would give other shares.", "zero_of_the_shifts": "The blank only adds HfO₂ to HfO₂, which should shift nothing, yet its vacuum step lies 0.26 ± 0.05 V from that of the stack with no layer, for an unknown cause. So the zero of these shifts is unsure by about that much, and those from the blank were mostly more negative than the measured ones. This layer's mean shift is negative from the blank and positive from the stack with no layer, so the calculation doesn't show which way it moves a threshold.", "threshold_shift_of_all_cells_V": {"mean": -0.244, "standard_error": 0.07, "cells": 128, "mean_from_the_stack_with_no_layer": 0.021}, "r2SCAN": {"vacuum_step_hafnia_less_silica_eV": -2.714, "slab_gap_eV": 3.135, "highest_filled_state_shares": {"O": 0.91, "Si": 0.0, "Hf": 0.0, "Gd": 0.08, "Zr": 0.0}, "lowest_empty_state_shares": {"O": 0.15, "Si": 0.0, "Hf": 0.85, "Gd": 0.0, "Zr": 0.0}, "threshold_shift_V": 1.034, "largest_force_left_eV_per_angstrom": 1.11, "dopants": {"Gd": {"effective_coordination_number": 5.26, "oxygen_bond_angstrom": 2.284, "share_of_its_oxygens_on_Si": 0.46, "share_of_its_oxygens_on_Hf": 0.5}, "Zr": {"effective_coordination_number": 4.84, "oxygen_bond_angstrom": 2.056, "share_of_its_oxygens_on_Si": 0.3, "share_of_its_oxygens_on_Hf": 0.7}}, "Si_O_Si_bridges": 42, "oxygens_on_one_Si": 12, "O_O_bonds": 0}, "structure_from_the_learned_potentials": {"cell_angstrom": [10.5, 10.5, 29.0], "elements": "O O Si O O Si O Si Si O O O Si O O O O O O O O O O Si O O O O O Si Si O Si Si O O O O Si O O O O Si Si O Si Si Si O O Si Si O Si O O O Si O O O Si O Si O O Si O O O Si O O Hf O O O Hf O Hf O O O O O O Hf O O Hf O O O O O Hf O Hf O Hf O Hf O Hf Hf O Hf Hf Hf O Hf O O Hf O O Hf O Hf O Hf O O O O O O O O Hf Hf O Hf O O O O Hf O Hf O O O O O O Gd O O O Gd Gd Zr O O O O Gd Gd O Zr Gd O O", "tags": "101110010000011110111100011001100101111000100010100000101101001000011010121221211211122112111121122211222212222121212122112212211112111222211212111111111111111111111", "positions_angstrom": [[7.707, 9.242, 11.225], [4.267, 9.809, 8.691], [0.8, 9.767, 11.51], [3.196, 9.479, 18.237], [9.943, 10.494, 10.924], [1.011, 0.326, 6.644], [6.202, 9.382, 6.771], [4.224, 10.384, 14.116], [4.406, 6.244, 7.113], [1.91, 1.123, 5.542], [3.037, 5.492, 7.503], [6.726, 3.792, 5.083], [10.164, 8.204, 6.531], [1.1, 6.482, 9.91], [8.749, 10.483, 13.304], [1.592, 0.41, 12.356], [8.255, 3.638, 11.653], [7.624, 4.59, 7.501], [1.813, 9.313, 10.275], [8.165, 0.384, 16.616], [3.372, 0.953, 15.01], [3.055, 1.03, 10.231], [8.337, 10.475, 7.761], [10.288, 6.881, 9.073], [7.386, 8.302, 8.81], [1.899, 4.022, 9.234], [9.175, 7.124, 10.259], [5.408, 3.419, 7.365], [9.9, 5.67, 8.067], [4.464, 7.584, 14.733], [7.965, 3.995, 13.269], [10.489, 1.35, 7.349], [3.357, 1.663, 6.069], [1.899, 5.116, 10.438], [8.288, 2.269, 6.43], [0.952, 4.572, 11.641], [3.271, 5.478, 11.163], [7.395, 2.889, 14.285], [7.723, 7.926, 10.344], [9.252, 4.658, 5.579], [2.946, 2.609, 7.35], [0.332, 9.541, 5.918], [3.564, 8.882, 14.404], [2.288, 4.052, 7.678], [7.985, 3.82, 6.111], [8.599, 2.178, 9.065], [7.761, 2.69, 10.402], [4.647, 9.438, 7.15], [2.758, 10.236, 9.282], [0.233, 6.815, 5.896], [1.908, 10.267, 7.868], [6.268, 4.406, 8.354], [8.918, 1.454, 7.668], [4.84, 5.424, 5.747], [2.966, 1.193, 11.881], [10.433, 8.205, 8.145], [5.72, 7.463, 13.709], [6.558, 3.623, 9.745], [7.622, 9.087, 7.425], [6.821, 6.903, 11.244], [4.16, 0.255, 6.297], [5.475, 5.844, 8.321], [8.495, 0.071, 11.721], [4.175, 7.852, 6.903], [10.364, 5.351, 6.534], [8.543, 8.26, 6.372], [1.026, 4.237, 6.677], [6.928, 6.775, 12.875], [4.161, 0.276, 12.557], [4.233, 2.712, 5.153], [7.536, 1.279, 11.173], [5.255, 3.833, 5.768], [5.222, 7.826, 16.229], [6.801, 0.752, 23.857], [7.172, 2.427, 19.8], [6.804, 4.251, 23.867], [1.55, 0.75, 23.857], [8.24, 7.828, 19.54], [2.846, 9.492, 23.488], [2.962, 4.184, 19.701], [7.154, 6.046, 19.81], [9.572, 2.5, 22.098], [8.338, 7.369, 13.462], [0.481, 5.85, 18.125], [5.62, 2.536, 18.588], [9.243, 7.752, 23.909], [6.85, 5.998, 21.905], [4.632, 4.383, 18.427], [8.247, 4.244, 20.076], [6.846, 9.502, 21.9], [1.831, 6.011, 19.748], [0.451, 4.288, 20.264], [2.963, 0.741, 20.054], [5.714, 7.734, 20.291], [6.85, 2.508, 21.903], [10.472, 9.49, 18.339], [9.685, 4.238, 18.65], [1.598, 5.996, 21.905], [2.848, 2.496, 23.491], [6.802, 7.753, 23.858], [7.146, 9.471, 19.901], [8.375, 2.733, 17.975], [8.098, 9.498, 23.483], [4.318, 9.494, 22.098], [0.184, 0.75, 22.383], [8.099, 2.498, 23.487], [5.424, 0.767, 16.812], [8.098, 5.999, 23.49], [2.847, 5.994, 23.492], [0.183, 7.749, 22.384], [3.992, 7.746, 23.915], [4.462, 0.678, 18.602], [3.996, 4.244, 23.917], [0.462, 0.775, 20.17], [5.432, 7.746, 22.387], [0.493, 7.678, 20.154], [4.321, 5.996, 22.104], [9.732, 0.878, 17.861], [1.55, 7.746, 23.86], [0.187, 4.249, 22.388], [2.985, 7.71, 20.037], [1.625, 9.494, 19.745], [9.243, 0.746, 23.908], [9.57, 9.5, 22.092], [1.971, 3.827, 15.546], [3.991, 0.741, 23.91], [1.601, 2.506, 21.904], [3.7, 6.192, 14.862], [0.171, 7.697, 16.14], [3.101, 2.168, 17.919], [4.376, 7.79, 18.599], [5.437, 4.248, 22.391], [0.45, 2.637, 18.225], [1.84, 2.415, 19.763], [5.699, 4.459, 20.193], [4.323, 2.498, 22.104], [1.596, 9.497, 21.901], [9.246, 4.247, 23.911], [5.432, 0.746, 22.385], [3.238, 6.113, 18.014], [9.685, 7.622, 17.838], [1.554, 4.248, 23.865], [8.219, 0.644, 19.521], [9.571, 5.999, 22.101], [9.27, 4.729, 13.809], [0.432, 0.885, 16.261], [5.802, 6.189, 18.301], [1.707, 6.018, 15.938], [5.864, 9.356, 18.343], [0.345, 8.556, 12.509], [8.032, 8.094, 16.581], [2.75, 4.664, 13.108], [6.818, 6.109, 16.257], [2.093, 1.979, 16.114], [1.245, 6.128, 13.911], [5.677, 4.266, 16.626], [5.788, 10.177, 14.554], [3.037, 2.659, 12.456], [10.237, 6.152, 12.481], [6.803, 2.379, 16.238], [6.779, 5.204, 13.301], [6.561, 9.649, 16.299], [9.696, 8.916, 14.361], [8.402, 5.741, 17.92], [5.752, 0.677, 20.274]]}, "structure_after_r2SCAN": {"cell_angstrom": [10.5, 10.5, 29.0], "elements": "O O Si O O Si O Si Si O O O Si O O O O O O O O O O Si O O O O O Si Si O Si Si O O O O Si O O O O Si Si O Si Si Si O O Si Si O Si O O O Si O O O Si O Si O O Si O O O Si O O Hf O O O Hf O Hf O O O O O O Hf O O Hf O O O O O Hf O Hf O Hf O Hf O Hf Hf O Hf Hf Hf O Hf O O Hf O O Hf O Hf O Hf O O O O O O O O Hf Hf O Hf O O O O Hf O Hf O O O O O O Gd O O O Gd Gd Zr O O O O Gd Gd O Zr Gd O O", "tags": "101110010000011110111100011001100101111000100010100000101101001000011010121221211211122112111121122211222212222121212122112212211112111222211212111111111111111111111", "positions_angstrom": [[7.672, 9.259, 11.289], [4.267, 9.809, 8.691], [0.829, 9.858, 11.502], [3.769, 9.533, 17.632], [9.903, 10.469, 10.973], [1.011, 0.326, 6.644], [6.202, 9.382, 6.771], [4.436, 10.268, 13.795], [4.406, 6.244, 7.113], [1.91, 1.123, 5.542], [3.037, 5.492, 7.503], [6.726, 3.792, 5.083], [10.164, 8.204, 6.531], [1.079, 6.458, 9.941], [8.791, 10.485, 13.404], [1.562, 0.608, 12.287], [8.512, 3.832, 11.429], [7.624, 4.59, 7.501], [1.828, 9.378, 10.286], [8.75, 0.358, 16.2], [3.763, 0.943, 14.706], [3.0, 1.127, 10.111], [8.337, 10.475, 7.761], [10.288, 6.881, 9.073], [7.386, 8.302, 8.81], [1.766, 3.968, 9.186], [9.288, 7.291, 10.302], [5.408, 3.419, 7.365], [9.9, 5.67, 8.067], [4.758, 7.58, 14.374], [8.052, 4.09, 13.002], [10.489, 1.35, 7.349], [3.357, 1.663, 6.069], [1.917, 5.072, 10.351], [8.288, 2.269, 6.43], [1.119, 4.566, 11.67], [3.406, 5.412, 10.802], [7.612, 2.789, 13.76], [7.792, 8.004, 10.314], [9.252, 4.658, 5.579], [2.946, 2.609, 7.35], [0.332, 9.541, 5.918], [3.73, 8.851, 14.364], [2.288, 4.052, 7.678], [7.985, 3.82, 6.111], [8.599, 2.178, 9.065], [7.829, 2.738, 10.377], [4.647, 9.438, 7.15], [2.769, 10.266, 9.248], [0.233, 6.815, 5.896], [1.908, 10.267, 7.868], [6.268, 4.406, 8.354], [8.918, 1.454, 7.668], [4.84, 5.424, 5.747], [3.022, 1.214, 11.754], [10.433, 8.205, 8.145], [5.446, 7.445, 12.924], [6.568, 3.616, 9.752], [7.622, 9.087, 7.425], [6.937, 6.795, 10.964], [4.16, 0.255, 6.297], [5.475, 5.844, 8.321], [8.476, 0.083, 11.813], [4.175, 7.852, 6.903], [10.364, 5.351, 6.534], [8.543, 8.26, 6.372], [1.026, 4.237, 6.677], [6.824, 6.734, 12.573], [4.084, 0.053, 12.239], [4.233, 2.712, 5.153], [7.634, 1.389, 11.277], [5.255, 3.833, 5.768], [5.814, 7.833, 15.65], [7.406, 0.825, 23.223], [7.686, 2.538, 19.198], [7.409, 4.324, 23.232], [2.155, 0.823, 23.223], [8.795, 7.911, 19.038], [3.451, 9.565, 22.854], [3.569, 4.228, 19.097], [7.75, 6.111, 19.203], [10.176, 2.573, 21.464], [8.029, 7.344, 13.466], [1.065, 5.898, 17.668], [6.143, 2.579, 17.959], [9.848, 7.825, 23.275], [7.454, 6.071, 21.271], [5.262, 4.512, 17.77], [8.846, 4.316, 19.519], [7.451, 9.575, 21.266], [2.484, 6.046, 19.171], [1.069, 4.289, 19.667], [3.534, 0.793, 19.443], [6.281, 7.847, 19.683], [7.455, 2.581, 21.269], [11.052, 9.589, 17.847], [10.269, 4.286, 18.113], [2.203, 6.069, 21.271], [3.453, 2.569, 22.857], [7.407, 7.826, 23.224], [7.658, 9.55, 19.25], [8.948, 2.794, 17.471], [8.702, 9.571, 22.849], [4.923, 9.567, 21.464], [0.789, 0.823, 21.749], [8.704, 2.571, 22.853], [6.0, 0.731, 16.163], [8.703, 6.072, 22.856], [3.452, 6.067, 22.858], [0.788, 7.822, 21.75], [4.596, 7.819, 23.281], [5.011, 0.728, 17.934], [4.601, 4.317, 23.283], [1.025, 0.899, 19.549], [6.037, 7.819, 21.753], [1.058, 7.74, 19.534], [4.926, 6.069, 21.47], [10.245, 0.942, 17.468], [2.155, 7.819, 23.226], [0.792, 4.322, 21.754], [3.557, 7.797, 19.418], [2.268, 9.564, 19.133], [9.848, 0.819, 23.274], [10.174, 9.573, 21.458], [2.335, 3.912, 15.112], [4.596, 0.814, 23.276], [2.206, 2.579, 21.27], [4.147, 6.137, 14.646], [0.741, 7.846, 15.82], [3.609, 2.173, 17.321], [4.996, 7.856, 17.979], [6.042, 4.321, 21.757], [1.026, 2.678, 17.574], [2.443, 2.484, 19.134], [6.338, 4.463, 19.57], [4.928, 2.572, 21.47], [2.201, 9.57, 21.267], [9.851, 4.32, 23.277], [6.037, 0.819, 21.751], [3.839, 6.168, 17.492], [10.294, 7.673, 17.521], [2.158, 4.322, 23.231], [8.771, 0.738, 19.011], [10.176, 6.072, 21.467], [9.149, 4.936, 13.886], [0.856, 0.788, 15.723], [6.391, 6.26, 17.758], [2.187, 6.104, 15.584], [6.44, 9.402, 17.685], [0.513, 8.672, 12.587], [8.679, 8.198, 16.123], [3.224, 4.724, 12.84], [7.709, 6.145, 15.475], [2.453, 2.06, 15.624], [1.654, 6.217, 13.587], [6.323, 4.339, 16.078], [6.035, 10.018, 13.933], [3.35, 2.617, 12.409], [10.458, 6.296, 12.422], [7.331, 2.371, 15.775], [6.744, 5.153, 13.018], [7.123, 9.606, 15.539], [10.328, 9.476, 14.568], [9.048, 5.83, 17.43], [6.298, 0.735, 19.636]]}, "run_times": ["melt and quench of 2 cells with the learned potential PET-MAD, 64 runs (165 atoms): 2,067 to 12,737 s each on 4 vCPUs (AMD EPYC, Intel Xeon).", "r²SCAN relaxation in VASP, 128 runs (165 atoms): 1,001 to 4,158 s each on 16 vCPUs (AMD EPYC, Intel Xeon).", "HSE06 single point in VASP, 4 runs (165 atoms): 1,374 to 1,859 s each on 16 vCPUs (AMD EPYC, Intel Xeon)."]}